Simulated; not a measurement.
{"film": "amorphous In–Ga–Zn oxide (In:Ga:Zn = 10:1:1)", "defect": "one H in an oxygen vacancy", "method": "Plane-wave PAW DFT in VASP 6.6.1, with the potentials In_d, Ga_d_GW, Zn, O and H, at 450 eV, in a periodic amorphous cell of about 72 metal atoms, made self-consistent at the one k-point (¼, ¼, ¼). Each run begins with a rough one in PBEsol, which in a charged cell gives a BRMIX warning, as it starts from neutral atoms. Every run is a single point at a structure that r²SCAN relaxed in our DFT code, in a cell that a learned potential had quenched. A defect's structure is a minimum from a search about one site. It needn't be the lowest there, nor its charge the stable one. The cell has one defect for about 100 O, and a uniform background cancels any charge. Its O are matched to the perfect film's by the least movement, which also names any vacant site, and a distance from the defect is from the nearest of that site and its H. r²SCAN and LAK are meta-GGAs, and HSE06 is a screened hybrid. A quadrupole coupling, as NMR sees it, is C_Q = eQV_zz/h, where V_zz is the largest principal value in size of the electric field gradient at the nucleus, with the atoms at rest and no spin. η is that tensor's asymmetry, from 0 to 1, and near 1 the sign of C_Q means little. Q is 2.85783 for ²H, −25.58 for ¹⁷O, 772 for ¹¹⁵In, 107 for ⁷¹Ga and 122 for ⁶⁷Zn, in mb (Pyykkö, Mol. Phys. 116, 1328, 2018), the last good to 8%. The cores are frozen, so their polarisation is left out. The atoms described are any H, any hydroxyl's O, the nearest metal to any H on metal and, where electrons are trapped, the nearby metal or pair of metals whose spheres gain most s electrons in r²SCAN. Beside an H, those must also match the metals that hold the electrons in our DFT code. If that leaves no O or no metal, the most changed one is added, which is that within 4 Å whose 1s level the defect moves most, up or down. In, Ga and Zn count as bonded to O within 2.65, 2.35 and 2.5 Å, and to H within 2.45, 2.2 and 2.25, and H to O within 1.3.", "film's_making": "The film is modelled by 7 cubic, periodic and stoichiometric cells of 177 atoms, with no surface and no hydrogen of their own. A learned potential cooled each from a melt, at 30 K/ps from 1,900 to 700 K, at no pressure. Most compositions were cooled more slowly, but those like this one then tend to crystallise. 1 more of this film's cells was dropped for beginning to crystallise. r²SCAN relaxed the cells to zero pressure, though a cube keeps a shear stress of about 1 GPa, and aged them: it put a vacancy (neutral, and +2) or a proton at each O, or a hydride beside each metal atom, relaxed, undid that and relaxed again, and kept any form that was over 0.04 eV lower with no O–O or metal–metal bond. A wider search can still find lower ones. A sputtered or ALD film isn't made so, and its structure may differ.", "known_errors": "Against PySCF's r²SCAN with all electrons in 11 small molecules, the gradients at In, Ga and Zn were on average 10 to 12% too small with the usual potentials, and 2 to 4% with semicore ones, which free the next s and p shells. With either they were about 4% too small at O, and 3% too large at H. In four cells of amorphous InGaZnO₄, semicore potentials raised In's by 10%, Ga's by 9% and Zn's by 4%. No value here is corrected for that. In five defects' cells with the usual potentials, a cutoff of 600 eV or four k-points moved an element's in r²SCAN by under 1% on average. No larger cell was tried, and no second code has repeated a film.", "lab_check": "Against seven measured couplings of Zn, Ga and O in crystalline oxides and hydroxides, r²SCAN's median miss was 20%, which misses our bar of 15%, LAK's 20% and HSE06's 18%. r²SCAN's were 20 to 26% too small at three Ga, 43% at the one Zn, and up to 17% too large at three O. With semicore potentials, which we tried afterwards, its median miss was 18%. We found none at In or H, or in a film.", "series": "Quadrupole couplings: single H atoms in oxygen vacancies in amorphous In–Ga–Zn oxide (In:Ga:Zn = 10:1:1)", "cell": {"name": "cell 6, site 79", "atoms_with_no_defect": "In60 Ga6 Zn6 O105", "side_Å": 13.31, "film's_density_g/cm³": 6.57}, "charge": "−1", "hydrogen_is": "H on metal", "metals_about_the_vacant_site_in_the_perfect_film": "In4", "atoms_within_4_Å_of_the_defect_or_described_below,_by_their_numbers_in_this_cell,_xyz_in_Å": "the vacant site: 0.26 0.44 -0.70; H 176: 0.00 0.00 0.00; In 46: -0.05 -0.11 1.75; In 1: -0.64 -0.32 -2.35; In 21: -0.90 2.67 -0.82; O 143: -0.93 2.25 1.21; Ga 63: 2.05 -0.33 -2.60; O 125: 2.31 -1.40 -0.99; O 95: -1.17 1.77 -2.71; O 173: 2.20 -0.07 1.77; O 167: -2.44 -0.14 1.43; O 155: -2.44 -1.07 -1.58; In 26: 3.34 0.28 -0.01; O 112: 1.02 3.46 -1.54; O 107: -0.49 -2.22 2.37; O 89: 2.95 2.27 0.62; Zn 66: -2.38 -2.09 1.71; O 136: 3.66 0.68 -2.04; O 93: 0.16 -3.63 -0.49; O 154: 1.87 1.18 -3.97; In 47: -3.85 -0.15 -0.16; O 108: -0.38 0.19 3.85; O 166: -3.44 1.78 -0.80", "about_this_form": ["A wider search in r²SCAN has since found a lower form at this site and charge.", "In r²SCAN this form's highest filled level lies over the conduction edge or within 0.3 eV of it, so in a larger cell the band may take its electrons.", "Its H is bonded as at charge +1, and metals nearby trap the two further electrons. Except in Ga-rich films with no In, such forms nearly always lie over their site's form at +1 in HSE06, even with the Fermi level at the conduction edge.", "The film doesn't go back once this defect is undone, so its changes include a lasting rearrangement."], "nuclei": [{"nucleus": "²H of atom 176", "is": "an H on metal", "neighbours_(and_how_many_O_each_metal_has)": "In at 1.75 Å (5 O); nearest O at 2.72 and 2.82 Å", "C_Q_MHz": {"r²SCAN": 0.057, "LAK": 0.061, "HSE06": 0.058}, "η": {"r²SCAN": 0.03, "LAK": 0.03, "HSE06": 0.03}}, {"nucleus": "¹⁷O of atom 154", "is": "the most changed O within 4 Å", "neighbours_(and_how_many_O_each_metal_has)": "Ga at 2.06 Å (4 O), In at 2.18 Å (5 O), In at 2.18 Å (6 O), In at 2.21 Å (6 O)", "from_the_defect_Å": 3.72, "in_the_perfect_film": "In at 2.07 Å (6 O), In at 2.10 Å (5 O), In at 2.11 Å (5 O)", "moved_from_there_Å": 0.22, "in_the_perfect_film_in_r²SCAN": {"C_Q_MHz": 3.2, "η": 0.28}, "C_Q_MHz": {"r²SCAN": -1.88, "LAK": -1.8, "HSE06": -2.0}, "η": {"r²SCAN": 0.63, "LAK": 0.61, "HSE06": 0.47}}, {"nucleus": "¹¹⁵In of atom 46", "is": "the nearest metal to an H on metal", "neighbours": "O at 2.14, 2.25, 2.25, 2.41 and 2.57 Å; H at 1.75 Å; nearest metal Zn at 3.06 Å", "from_the_defect_Å": 1.75, "in_the_perfect_film": "O at 2.13, 2.20, 2.21, 2.29, 2.29 and 2.42 Å; nearest metal Zn at 3.08 Å", "moved_from_there_Å": 0.19, "in_the_perfect_film_in_r²SCAN": {"C_Q_MHz": -178, "η": 0.8}, "C_Q_MHz": {"r²SCAN": -437, "LAK": -434, "HSE06": -461}, "η": {"r²SCAN": 0.29, "LAK": 0.29, "HSE06": 0.29}}, {"nucleus": "¹¹⁵In of atom 1", "is": "a metal with a share of the trapped electrons", "neighbours": "O at 2.09, 2.19 and 2.26 Å; nearest metal Ga at 2.71 Å", "from_the_defect_Å": 2.02, "in_the_perfect_film": "O at 2.06, 2.09, 2.11 and 2.15 Å; nearest metal In at 3.23 Å", "moved_from_there_Å": 0.13, "s_electrons_gained_in_r²SCAN": 0.18, "in_the_perfect_film_in_r²SCAN": {"C_Q_MHz": 308, "η": 0.36}, "C_Q_MHz": {"r²SCAN": -304, "LAK": -320, "HSE06": -333}, "η": {"r²SCAN": 0.63, "LAK": 0.6, "HSE06": 0.62}}, {"nucleus": "⁷¹Ga of atom 63", "is": "a metal with a share of the trapped electrons", "neighbours": "O at 1.89, 1.94, 1.98 and 2.06 Å; nearest metal In at 2.71 Å", "from_the_defect_Å": 2.72, "in_the_perfect_film": "O at 1.91, 1.92, 1.99, 2.00 and 2.02 Å; nearest metal In at 3.01 Å", "moved_from_there_Å": 1.72, "s_electrons_gained_in_r²SCAN": 0.06, "in_the_perfect_film_in_r²SCAN": {"C_Q_MHz": 18.8, "η": 0.91}, "C_Q_MHz": {"r²SCAN": 15.3, "LAK": 13.9, "HSE06": 15.2}, "η": {"r²SCAN": 0.36, "LAK": 0.39, "HSE06": 0.37}}], "other_atoms_within_4_Å": {"columns": "the atom (and its neighbours), its distance from the defect in Å, C_Q in MHz in the perfect film in r²SCAN, the same here in r²SCAN, LAK and HSE06, and η here in r²SCAN", "rows": ["In 21 (4 O, was 5 O) 2.52 191 236 234 251 0.93", "O 143 (In4) 2.72 -1.75 -3.60 -3.34 -3.81 0.87", "O 125 (In3Ga) 2.77 1.65 4.83 4.47 5.06 0.64", "O 95 (In3Zn) 2.80 -1.74 -2.87 -2.77 -3.13 0.79", "O 173 (In4) 2.82 -3.59 2.79 2.67 2.86 0.95", "O 167 (In3Zn) 2.83 4.91 5.53 5.20 5.76 0.52", "O 155 (In3) 3.10 -3.73 3.60 3.32 3.76 0.80", "In 26 (5 O) 3.16 298 323 318 339 0.54", "O 112 (In3Zn) 3.23 2.79 3.10 2.82 3.40 0.68", "O 107 (In3Zn) 3.29 2.06 -2.06 1.88 -2.27 0.93", "O 89 (In3) 3.52 5.48 5.17 4.75 5.48 0.36", "Zn 66 (4 O) 3.60 -16.4 -15.8 -16.2 -16.6 0.09", "O 136 (In2Ga) 3.66 4.69 4.54 4.26 4.77 0.71", "O 93 (In3) 3.67 3.95 4.24 3.77 4.60 0.36", "In 47 (5 O) 3.85 -134 120 119 126 0.75", "O 108 (In4) 3.87 -3.08 -3.84 -3.64 -4.07 0.67", "O 166 (In2Zn) 3.93 2.77 2.69 2.55 2.86 0.24"]}, "run_times": ["r²SCAN ground state, with core levels and field gradients, in VASP, 2 runs (177 atoms): 692 to 793 s each on 16 vCPUs (AMD EPYC).", "LAK ground state, with core levels and field gradients, in VASP (177 atoms): 657 s on 16 vCPUs (Intel Xeon).", "HSE06 ground state, with core levels and field gradients, in VASP (177 atoms): 4,414 s on 16 vCPUs (AMD EPYC)."]}